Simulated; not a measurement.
{"formula": "Ba2NiTaO6", "space_group": "Fm-3m", "property": "magnetic ground state among collinear orders", "method": {"name": "r²SCAN+U (U = 2.4 eV on Ni)", "program": "dft", "known_error": "On oxides and halides with a U in our tests, it told rightly whether a magnet has a net moment or is an antiferromagnet in 158 of 184, missed measured ordered moments by 0.3 μB on average, and gave an order to 10 of 11 that really have none. Its competing phases and elements may have used any of our builds. Put on one zero, their energies agreed within 0.13 meV per atom in nine of ten, but about one magnetic run in fifty ended in another state."}, "notes": ["The moments are spins alone, and a site's is that within a sphere whose radius is about 0.4 of its atom's shortest bond.", "The values with spin–orbit coupling rest on a further run, with no atom moved and the spins started along c. All the others leave it out.", "The polarisation is averaged over about 0.1 eV."], "caution": "Some of these results are doubtful; see the notes after them.", "structure": {"cell": {"a": 8.064}, "sites": [["Ba", "8c", 0.25, 0.25, 0.25], ["Ni", "4a", 0, 0, 0], ["Ta", "4b", 0.5, 0.5, 0.5], ["O", "24e", 0.2533, 0, 0]], "relaxed_in": "r²SCAN+U (U = 2.4 eV on Ni)", "starting_structure": "a calculated one from the Open Quantum Materials Database"}, "values": {"magnetic_order": "ferromagnetic", "kind_of_order_is_decided_in_this_method": true, "net_moment_μB_per_formula_unit": 1.0, "magnetisation_T": 0.089, "site_moments_μB": {"Ni": 1.41, "O": -0.08}, "spin_polarisation_at_fermi_level_percent": 100, "whole_band_gap_of_the_insulating_spin_eV": 3.27, "with_spin_orbit": {"sizes_of_spin_moments_μB": {"Ni": 1.41}, "net_spin_moment_μB_per_formula_unit": 1.0}, "without_it_on_the_same_k_points": {"sizes_of_spin_moments_μB": {"Ni": 1.41}, "net_spin_moment_μB_per_formula_unit": 1.0}, "list_of_orders": [{"order": "parallel spins", "energy_meV_per_magnetic_atom": 0}, {"order": "spins opposed in 2/3 of the Ni–Ni pairs at 5.70 Å", "energy_meV_per_magnetic_atom": 3.8}, {"order": "spins opposed in 1/4 of the Ni–Ni pairs at 5.70 Å", "energy_meV_per_magnetic_atom": 77}, {"order": "spins opposed in half of the Ni–Ni pairs at 5.70 Å", "energy_meV_per_magnetic_atom": 268}]}, "ground_state": {"method": "r²SCAN+U", "program": "dft", "energy_above_hull_meV_per_atom": 68}, "notes_on_the_results": {"notes": ["By their coarse meshes of k-points, the list's energies can be several meV off.", "The crystal's relaxation began in space group I4/mmm with 10 atoms in the primitive cell, and ended within 0.03 Å of the higher symmetry of space group Fm-3m.", "This is the lowest state found from seven collinear starts. The list's distances and energies, per Ni, are from rougher runs with fewer k-points, on the structure relaxed from parallel spins. With the two compared states relaxed and with the full k-points, the best other state lies 4.1 meV per Ni higher. The list leaves out the state without moments, which lies at +1001.", "The starting structure's symmetry leaves electrons in a partly filled degenerate level, so strains that split it were tried too, and led to this state. The crystal then relaxed back to that symmetry, or nearly.", "The electrons with a U may settle in several states, and this is the lowest that a search found in this cell.", "It is a half-metal, with its gap in the minority spin.", "The crystal comes out as a metal with its U, which suits insulators: a U favours moments, and an order of charges or orbitals that would open a gap can be missed."]}}